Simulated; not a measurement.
{"formula": "Mg4Zn2Al", "space_group": "R-3m", "property": "electric field gradients and quadrupole couplings", "method": {"name": "r²SCAN", "program": "dft", "known_error": "In our tests on 74 crystals, 83 quadrupole couplings of various elements lay typically 10% from the measured ones, and within 25% four times in five, though small ones can be far off."}, "notes": ["The gradients are for atoms at rest. Vzz is the tensor's principal value of largest size. A coupling is the size of eQVzz/h, for the isotope's tabulated quadrupole moment Q (Stone, IAEA, INDC(NDS)-0833, 2021). A site's number counts its element's sites in the structure's order."], "caution": "Some of these results are doubtful; see the notes after them.", "values": {"sites": {"Mg1": {"Vzz_1e21_V_per_m2": -0.67, "asymmetry": 0.0, "isotope": "25Mg", "quadrupole_coupling_size_MHz": 3.24, "highest_NQR_line_MHz": 0.973}, "Mg2": {"Vzz_1e21_V_per_m2": 0.68, "asymmetry": 0.0, "isotope": "25Mg", "quadrupole_coupling_size_MHz": 3.28, "highest_NQR_line_MHz": 0.985}, "Zn": {"Vzz_1e21_V_per_m2": null}, "Al": {"Vzz_1e21_V_per_m2": 0.06, "asymmetry": 0.0, "Vzz_axis": "along c (towards a neighbouring Mg)", "isotope": "27Al", "quadrupole_coupling_size_MHz": 0.211, "highest_NQR_line_MHz": 0.063}}}, "structure": {"cell": {"a": 4.607, "c": 22.238}, "sites": [["Mg", "6c", 0, 0, 0.1302], ["Mg", "6c", 0, 0, 0.384], ["Zn", "6c", 0, 0, 0.2543], ["Al", "3a", 0, 0, 0]], "relaxed_in": "r²SCAN", "starting_structure": "a calculated one from the Alexandria database"}, "ground_state": {"method": "r²SCAN", "program": "dft", "energy_above_hull_meV_per_atom": 94, "magnetic_order": "none"}, "notes_on_the_results": {"notes": ["In 10²¹ V/m², Vzz comes out as −0.25 (asymmetry 0.00) at Zn. That isn't given as a value, since it changes much with the k-points.", "At Al, a coarser mesh of k-points changes the gradient by 22%.", "By Löwdin's projections, Al's p orbital along the axis of Vzz holds 1.20 electrons, and the two across it 1.20 each on average. These counts move charge from anions to cations, so they compare only between sites with like neighbours, and to about 0.03 electron. In our tests an imbalance of under 0.2 electron followed the gradient poorly.", "At Mg1 and Mg2, a coarser mesh of k-points may change the gradient by up to a quarter, or by 0.04 × 10²¹ V/m² where it is small."]}, "run_times": {"this_property": ["r²SCAN single point with electric field gradients (7 atoms, 2,916 k-points): 10 s on 16 vCPUs (AMD EPYC).", "r²SCAN single point with electric field gradients (7 atoms, 1,372 k-points): 17 s on 4 vCPUs (AMD EPYC).", "r²SCAN single point (7 atoms, 864 k-points): 14 s on 4 vCPUs (AMD EPYC).", "Together these used 4.7 vCPU-minutes."]}}